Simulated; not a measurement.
{"formula": "PdPt4S8", "space_group": "R-3m", "property": "electric field gradients and quadrupole couplings", "method": {"name": "r²SCAN", "program": "dft", "known_error": "In our tests on 74 crystals, 83 quadrupole couplings of various elements lay typically 10% from the measured ones, and within 25% four times in five, though small ones can be far off."}, "notes": ["The gradients are for atoms at rest. Vzz is the tensor's principal value of largest size. A coupling is the size of eQVzz/h, for the isotope's tabulated quadrupole moment Q (Stone, IAEA, INDC(NDS)-0833, 2021). A site's number counts its element's sites in the structure's order.", "Spin–orbit coupling is left out, which can move the gradients at and beside Pt. In our tests it moved some heavy elements' by next to nothing, and Bi's in Bi₂Se₃ by over half."], "structure": {"cell": {"a": 7.091, "c": 17.596}, "sites": [["Pd", "3a", 0, 0, 0], ["Pt", "3b", 0, 0, 0.5], ["Pt", "9d", 0.5, 0, 0.5], ["S", "6c", 0, 0, 0.2375], ["S", "18h", 0.1608, 0.8392, 0.0943]], "relaxed_in": "r²SCAN", "starting_structure": "a calculated one from the Alexandria database"}, "values": {"sites": {"Pd": {"Vzz_1e21_V_per_m2": null}, "Pt1": {"Vzz_1e21_V_per_m2": null}, "Pt2": {"Vzz_1e21_V_per_m2": null}, "S1": {"Vzz_1e21_V_per_m2": -6.31, "asymmetry": 0.0, "Vzz_axis": "along c", "isotope": "33S", "quadrupole_coupling_size_MHz": 10.6, "highest_NQR_line_MHz": 5.29}, "S2": {"Vzz_1e21_V_per_m2": -3.95, "asymmetry": 0.28, "Vzz_axis": "at 52° to its shortest bond (to Pt)", "isotope": "33S", "quadrupole_coupling_size_MHz": 6.63, "highest_NQR_line_MHz": 3.36}}}, "ground_state": {"method": "r²SCAN", "program": "dft", "energy_above_hull_meV_per_atom": 89, "magnetic_order": "none"}, "notes_on_the_results": {"notes": ["In 10²¹ V/m², Vzz comes out as +3.21 (asymmetry 0.00) at Pd, +6.58 (asymmetry 0.00) at Pt1 and +7.78 (asymmetry 0.52) at Pt2. That isn't given as a value, since it's what is left of large parts that cancel, on which our codes have disagreed.", "By Löwdin's projections, S1's p orbital along the axis of Vzz holds 1.58 electrons, and the two across it 1.42 each on average; S2's p orbital along the axis of Vzz holds 1.53 electrons, and the two across it 1.45 each on average. These counts move charge from anions to cations, so they compare only between sites with like neighbours, and to about 0.03 electron. In our tests an imbalance of under 0.2 electron followed the gradient poorly."]}, "run_times": {"this_property": ["r²SCAN single point with electric field gradients (13 atoms, 9×9×9 k-mesh): 10 s on 16 vCPUs (AMD EPYC).", "r²SCAN single point with electric field gradients (13 atoms, 7×7×7 k-mesh): 18 s on 4 vCPUs (AMD EPYC).", "r²SCAN single point (13 atoms, 7×7×7 k-mesh): 25 s on 4 vCPUs (AMD EPYC).", "Together these used 5.5 vCPU-minutes."]}}